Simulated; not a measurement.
{"property": "cleavage", "host": "MoC", "host_structure": "WC-type", "plane": "(0 0 0 1)", "series": ["The cleavage of WC-type MoC", "The cleavage of WC-type crystals on (0 0 0 1)"], "definition": "The work of separation is the energy to part the crystal at a cut, per unit area, and so is the sum of the two new faces' energies. The rigid one moves the two sides apart with no atom relaxed, and the traction is its slope with the opening. The cut is the one with the lowest relaxed work that was found in the plane's own cell, and the lowest work also counts any wider cell that was searched. Griffith's toughness is the stress intensity at which a sharp mode-I crack on this plane releases the lowest work, by anisotropic elasticity in plane strain. It is given as a range over the directions of the crack's front. It leaves out lattice trapping and plastic flow, so a ductile metal's real toughness is far higher. The z axis is the plane's normal, so a slab's upper face is (0 0 0 1).", "method": "r²SCAN in VASP 6.6.1 (a patched build), on 12 atoms that are 16.9 Å thick, in a cell of 2.91 × 2.91 Å at 60°, with about 12.5 Å of vacuum once they're apart. The learned potential PET-MAD ranked 1 cut of the plane's own cell, and searched the lowest for other forms, in 58 relaxations from shakes and bursts of heat. It searched 1 doubled cell and the 2×2 one likewise, for reconstructions and stepped cuts, in 936 more. r²SCAN then relaxed the starts that are listed, and every value and structure here is DFT's. No atom was added or removed, and a reconstruction of a longer period would be missed. Proposed forms in which a layer peels off were left out, since in a metastable crystal they begin another phase. So were clean faces on which the search's heat or hard shakes had put an atom on another element's site, or sunk one metal below another, which takes diffusion. The slab's middle, with 4 of its atoms, was held as in the crystal. The rest was relaxed on 100 k-points, and the energy is on 256 k-points, with Methfessel–Paxton smearing of 0.2 eV and, where its faces differ, a dipole correction. A relaxation had that only if the slab has a gap and its two vacuum levels differ by over 1 eV. The closed cell has the same points in the plane, and its cut was opened by lengthening its third vector, with fewer points along that as it opens, which can move the curve's tail by up to 3% of the work. All values are from plane waves to 600 eV and the PAW datasets Mo_sv_GW and C_GW_new. Stresses were corrected for the basis's Pulay stress. Moments, parallel on each face, were tried on any d elements among the atoms that lose bonds, and then also on any C or N that loses about three or more. A magnetic state is given if it's over 4 meV lower, so where moments are just setting in, a traction can be too high by a few per cent of the peak. PBEsol, RPBE and r²SCAN+rVV10 repeated the key energies, and the traction at r²SCAN's peak, as single points on its structures, strained to their own lattices, but for r²SCAN+rVV10, which is on r²SCAN's. The other functionals had the starting moments of r²SCAN's magnetic states, and tried no others. Bader's charges are from critic2. Neighbours are listed out to 2.68 Å, or to 1.22 times the nearest one's distance if that is more, and gaps are those on the k-mesh. There is no spin–orbit coupling, zero-point motion or temperature.", "known_errors": "The main method missed its check against published measurements, most of them taken from abstracts or at second hand: Griffith's toughness was off by 64% (1.3 MPa√m) at the median of 12 measured planes of metallic crystals, and too low in 9, as plastic flow adds to the real one, and the order was right in 60% of the pairs whose measurements differ by over 30%. The plane of lowest toughness was one that is seen to cleave most readily in 36 of 47 crystals. In a sample of planes, a finer k-mesh or a thicker slab moved the work by under 1%, but by 3% where a face reconstructs deeply. Single points in a second code, our DFT code, on the same structures gave most works within 2%, and all within about 4%. With dispersion a slab still attracts its images: twice the vacuum raised such functionals' works by up to 0.013 J/m², which is 3% of a layered crystal's. A harder search of the wider cells was then added wherever a wider form competes, except in metallic elements, but such a plane may have a still lower one. The traction is that of the cut of the lowest rigid work, and on the learned potential another cut's peak is over 10% lower in 4% of planes.", "rigid_work_of_separation_J_per_m2": {"r2SCAN": 11.64, "PBEsol": 11.86, "RPBE": 10.26, "r2SCAN+rVV10": 12.35}, "relaxed_work_of_separation_J_per_m2": {"r2SCAN": 9.38, "PBEsol": 9.83, "RPBE": 8.25, "r2SCAN+rVV10": 10.12}, "relaxed_work_of_separation_in_a_wider_cell_J_per_m2": {"r2SCAN": 6.73, "PBEsol": 7.18, "RPBE": 5.71, "r2SCAN+rVV10": 7.5}, "agreement_on_the_lowest_work": "The methods span 1.79 J/m², or 26% of their mean size.", "peak_traction_GPa": {"r2SCAN": 88.2, "PBEsol": 89.8, "RPBE": 80.2, "r2SCAN+rVV10": 89.9}, "agreement_on_the_traction": "The methods span 9.7 GPa, or 11% of their mean size.", "opening_at_the_peak_r2SCAN_ang": 0.56, "Griffith_toughness_r2SCAN_MPa_sqrt_m": [2.26, 2.26], "stiffness_along_the_normal_r2SCAN_GPa": 900, "cut": {"bonds_broken_in_the_cell": "3 Mo–C of 2.19 Å", "outermost_atoms": "1 Mo on the upper face and 1 C on the lower", "gap_between_its_atomic_planes_ang": 1.41, "bonds_broken_per_nm2": 40.9, "rigid_work_per_broken_bond_r2SCAN_eV": 1.78}, "perfect_crystal_r2SCAN": {"space_group": "P-6m2 (187)", "conventional_cell_to_which_the_indices_refer": {"a_ang": 2.912, "c_ang": 2.818, "gamma": 120.0}, "atoms": [{"element": "C", "neighbours_ang": "6 Mo at 2.193", "bader_charge_e": -1.31}, {"element": "Mo", "neighbours_ang": "6 C at 2.193", "bader_charge_e": 1.31}]}, "rigid_opening_r2SCAN": {"columns": ["opening_ang", "energy_J_per_m2", "traction_GPa"], "rows": ["0 | 0.0 | -0.2", "0.15 | 0.384 | 47.5", "0.3 | 1.322 | 74.3", "0.45 | 2.539 | 86.1", "0.56 | 3.503 | 88.2", "0.6 | 3.855 | 87.9", "0.8 | 5.551 | 80.6", "1.05 | 7.372 | 64.4", "1.4 | 9.198 | 39.8", "1.9 | 10.566 | 17.6", "2.6 | 11.28 | 5.23", "3.6 | 11.542 | 1.04", "apart | 11.637 | –"]}, "starts_on_the_coarser_mesh_r2SCAN": [{"start": "the rigid cut", "work_J_per_m2": 9.38, "ended": "as the one given"}, {"start": "a shake of the best", "work_J_per_m2": 9.38}, {"start": "the potential's lowest", "cells": 4, "cut": "another, which is stepped", "work_J_per_m2": 6.73, "ended": "as the one given"}, {"start": "the potential's lowest", "cells": 4, "cut": "another, which is stepped", "work_J_per_m2": 7.15}], "relaxed_slab_r2SCAN": {"work_function_eV": {"upper_face": 4.77, "lower_face": 6.28}, "outermost_atoms_of_the_upper_face": [{"element": "Mo", "depth_ang": 0.0, "moved_outwards_ang": -0.03, "moved_sideways_ang": 0.0, "neighbours_ang": "3 C at 2.143", "bader_charge_e": 0.64}, {"element": "C", "depth_ang": 1.33, "moved_outwards_ang": 0.05, "moved_sideways_ang": 0.0, "neighbours_ang": "3 Mo at 2.143, 3 Mo at 2.219", "bader_charge_e": -1.26}], "outermost_atoms_of_the_lower_face": [{"element": "C", "depth_ang": 0.0, "moved_outwards_ang": -0.27, "moved_sideways_ang": 0.0, "neighbours_ang": "3 Mo at 1.995, 1 C at 2.582", "bader_charge_e": -0.8}, {"element": "Mo", "depth_ang": 1.07, "moved_outwards_ang": 0.06, "moved_sideways_ang": 0.0, "neighbours_ang": "3 C at 1.995, 3 C at 2.258", "bader_charge_e": 1.42}], "structure": {"cell_ang": [[2.912, 0.0, 0.0], [1.456, 2.522, 0.0], [0.0, 0.0, 28.0]], "atoms_ang": ["C -1.456 -0.841 6.521", "Mo 0.000 0.000 7.595", "C -1.456 -0.841 9.103", "Mo 0.000 0.000 10.461", "C -1.456 -0.841 11.886", "Mo 0.000 0.000 13.294", "C -1.456 -0.841 14.703", "Mo 0.000 0.000 16.112", "C -1.456 -0.841 17.543", "Mo 0.000 0.000 18.937", "C -1.456 -0.841 20.386", "Mo 0.000 0.000 21.714"]}}, "slab_in_the_wider_cell_r2SCAN": {"cell": "5.82 × 5.82 Å at 60°", "sort": "a stepped cut, which shares the atoms otherwise between the sides", "work_function_eV": 5.36, "outermost_atoms_of_the_upper_face": [{"element": "C", "depth_ang": 0.0, "neighbours_ang": "1 C at 1.367, 1 Mo at 2.114, 2 Mo at 2.187", "bader_charge_e": -0.88}, {"element": "C", "depth_ang": 0.02, "neighbours_ang": "1 C at 1.367, 1 Mo at 2.149, 2 Mo at 2.184", "bader_charge_e": -0.68}, {"element": "Mo", "depth_ang": 1.27, "neighbours_ang": "1 C at 2.114, 2 C at 2.149, 1 C at 2.345", "bader_charge_e": 1.03}, {"element": "Mo", "depth_ang": 1.33, "neighbours_ang": "1 C at 2.102, 1 C at 2.149, 2 C at 2.214", "bader_charge_e": 0.99}, {"element": "Mo", "depth_ang": 1.41, "neighbours_ang": "1 C at 2.122, 1 C at 2.138, 2 C at 2.185, 1 C at 2.210", "bader_charge_e": 1.05}], "outermost_atoms_of_the_lower_face": [{"element": "C", "depth_ang": 0.0, "neighbours_ang": "1 C at 1.367, 1 Mo at 2.114, 2 Mo at 2.187", "bader_charge_e": -0.88}, {"element": "C", "depth_ang": 0.02, "neighbours_ang": "1 C at 1.367, 1 Mo at 2.149, 2 Mo at 2.184", "bader_charge_e": -0.68}, {"element": "Mo", "depth_ang": 1.27, "neighbours_ang": "1 C at 2.114, 2 C at 2.149, 1 C at 2.345", "bader_charge_e": 1.03}, {"element": "Mo", "depth_ang": 1.33, "neighbours_ang": "1 C at 2.102, 1 C at 2.149, 2 C at 2.214", "bader_charge_e": 0.99}, {"element": "Mo", "depth_ang": 1.41, "neighbours_ang": "1 C at 2.122, 1 C at 2.139, 2 C at 2.185, 1 C at 2.210", "bader_charge_e": 1.05}], "structure": {"cell_ang": [[5.823, 0.0, 0.0], [2.912, 5.043, 0.0], [0.0, 0.0, 29.4]], "atoms_ang": ["C -1.455 -0.684 6.339", "C -1.455 0.683 6.320", "C 1.456 -0.876 9.100", "C 2.911 1.699 9.018", "Mo 0.075 0.014 7.732", "Mo 1.456 2.653 7.647", "Mo 2.838 0.014 7.732", "Mo 4.368 2.373 7.589", "C -1.455 -0.846 9.074", "C 0.002 1.699 9.018", "C 1.456 -0.846 11.879", "C 2.910 1.688 11.877", "Mo 0.010 0.004 10.486", "Mo 1.456 2.528 10.467", "Mo 2.902 0.004 10.486", "Mo 4.368 2.515 10.463", "C -1.456 -0.841 11.875", "C 0.002 1.688 11.877", "C 1.456 -0.841 14.703", "C 2.912 1.681 14.703", "Mo 0.000 0.000 13.294", "Mo 1.456 2.522 13.294", "Mo 2.912 0.000 13.294", "Mo 4.367 2.522 13.294", "C -1.456 -0.841 14.703", "C 0.000 1.681 14.703", "C 1.451 -0.846 17.530", "C 2.912 1.681 17.531", "Mo 0.000 0.000 16.112", "Mo 1.456 2.522 16.112", "Mo 2.912 0.000 16.112", "Mo 4.367 2.522 16.112", "C -1.451 -0.838 17.528", "C -0.007 1.679 17.529", "C 1.441 -0.852 20.389", "C 2.917 1.683 20.332", "Mo 0.006 0.003 18.944", "Mo 1.448 2.528 18.921", "Mo 2.913 -0.011 18.921", "Mo 4.362 2.518 18.940", "C -1.424 -0.823 20.306", "C -0.017 1.672 20.389", "C 1.593 0.919 23.086", "C 2.777 1.603 23.067", "Mo 0.129 0.073 21.818", "Mo 1.407 2.579 21.675", "Mo 2.937 -0.072 21.675", "Mo 4.253 2.455 21.759"]}}, "run_times": ["r²SCAN relaxation of the crystal, in VASP (2 atoms): 367 s on 16 vCPUs (Intel Xeon).", "a search of cuts and their faces on the learned potential PET-MAD (12 atoms): 144 s on 16 vCPUs (Intel Xeon).", "r²SCAN relaxation of a slab, in VASP (12 atoms): 289 s on 16 vCPUs (AMD EPYC).", "r²SCAN trial of moments, in VASP, 2 runs (12 atoms): 225 to 362 s each on 16 vCPUs (AMD EPYC, Intel Xeon).", "r²SCAN relaxation of a slab, from a shake, in VASP (12 atoms): 486 s on 16 vCPUs (AMD EPYC).", "r²SCAN single point of the closed cell, in VASP (12 atoms): 177 s on 16 vCPUs (Intel Xeon).", "r²SCAN single point of a slab, in VASP, 3 runs (12 atoms): 255 to 706 s each on 16 vCPUs (AMD EPYC, Intel Xeon).", "r²SCAN single point of a partly opened cut, in VASP, 11 runs (12 atoms): 139 to 674 s each on 16 vCPUs (AMD EPYC, Intel Xeon).", "PBEsol relaxation of the crystal, in VASP (2 atoms): 61 s on 16 vCPUs (AMD EPYC).", "PBEsol single point of the closed cell, in VASP (12 atoms): 88 s on 16 vCPUs (Intel Xeon).", "PBEsol single point of a slab, in VASP, 2 runs (12 atoms): 96 to 199 s each on 16 vCPUs (AMD EPYC, Intel Xeon).", "PBEsol single point of a partly opened cut, in VASP (12 atoms): 84 s on 16 vCPUs (AMD EPYC).", "RPBE relaxation of the crystal, in VASP (2 atoms): 98 s on 16 vCPUs (Intel Xeon).", "RPBE single point of the closed cell, in VASP (12 atoms): 73 s on 16 vCPUs (AMD EPYC).", "RPBE single point of a slab, in VASP, 2 runs (12 atoms): 130 to 163 s each on 16 vCPUs (AMD EPYC).", "RPBE single point of a partly opened cut, in VASP (12 atoms): 111 s on 16 vCPUs (AMD EPYC).", "r²SCAN+rVV10 single point of the closed cell, in VASP (12 atoms): 139 s on 16 vCPUs (AMD EPYC).", "r²SCAN+rVV10 single point of a slab, in VASP, 2 runs (12 atoms): 324 to 400 s each on 16 vCPUs (Intel Xeon).", "r²SCAN+rVV10 single point of a partly opened cut, in VASP (12 atoms): 261 s on 16 vCPUs (AMD EPYC).", "a search of faces in a wider cell on the learned potential PET-MAD, 4 runs (24 to 48 atoms): 228 to 1,782 s each on 16 vCPUs (AMD EPYC).", "r²SCAN relaxation of a slab, in VASP, 3 runs (48 atoms): 765 to 3,464 s each on 32 vCPUs (AMD EPYC).", "r²SCAN trial of moments, in VASP, 2 runs (48 atoms): 2,670 to 4,014 s each on 32 vCPUs (AMD EPYC).", "r²SCAN single point of a slab, in VASP, 2 runs (48 atoms): 1,400 to 4,778 s each on 32 vCPUs (AMD EPYC).", "PBEsol single point of a slab, in VASP, 2 runs (48 atoms): 928 to 2,780 s each on 32 vCPUs (AMD EPYC, Intel Xeon).", "RPBE single point of a slab, in VASP, 2 runs (48 atoms): 828 to 4,524 s each on 32 vCPUs (AMD EPYC, Intel Xeon).", "r²SCAN+rVV10 single point of a slab, in VASP, 2 runs (48 atoms): 1,600 to 6,362 s each on 32 vCPUs (AMD EPYC, Intel Xeon).", "r²SCAN phonons and stiffness of the unstrained crystal, in VASP (32 atoms): 3,081 s on 32 vCPUs (AMD EPYC)."]}